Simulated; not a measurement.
{"formula": "NaBS2O8", "space_group": "P2/c", "property": "infrared spectrum", "method": {"name": "r²SCAN, from the harmonic vibrations at Γ and the Born charges", "program": "dft", "known_error": "In our tests of r²SCAN on 200 measured infrared and Raman lines of 41 crystals, half of the frequencies were within 1.6% and nine in ten within 7%, soft ones worst, but no intensity was compared with a measurement."}, "notes": ["By symmetry, the optical modes are 17Ag + 19Bg, seen in Raman spectra alone; and 16Au + 17Bu, seen in infrared spectra alone.", "Only a few kinds of bond are examined in naming a mode's motion, so it may also stretch others.", "The lines are at their harmonic, transverse frequencies. Stability away from Γ wasn't calculated. Intensities are areas, averaged over directions and for a mole of the formula as it's written. A relative one has the largest as 100, and is null where symmetry forbids the line. Brackets give the direction of the field that is absorbed. Only the main shares of the kinetic energy are given.", "The remaining notes are on the crystal's structure and ground state.", "The gap in r²SCAN is typically 20 to 30% too narrow, by our tests."], "values": {"infrared_active_lines": 33, "strongest_line_cm-1": 862, "its_intensity_km_per_mol": 2155, "total_intensity_km_per_mol": 7631, "highest_polar_longitudinal_frequency_cm-1": 1422, "lines": [{"frequency_cm-1": 51, "symmetry": "Bg", "relative_intensity": null, "raman_active": true, "kinetic_energy": "O 89%"}, {"frequency_cm-1": 59, "symmetry": "Bg", "relative_intensity": null, "raman_active": true, "kinetic_energy": "O 72%, S 22%"}, {"frequency_cm-1": 90, "symmetry": "Ag", "relative_intensity": null, "raman_active": true, "kinetic_energy": "O 83%, S 16%"}, {"frequency_cm-1": 104, "symmetry": "Au (∥ b)", "relative_intensity": 0, "raman_active": false, "kinetic_energy": "O 80%, S 19%"}, {"frequency_cm-1": 108, "symmetry": "Ag", "relative_intensity": null, "raman_active": true, "kinetic_energy": "O 55%, Na 27%, S 16%"}, {"frequency_cm-1": 115, "symmetry": "Bu (⊥ b)", "relative_intensity": 2, "raman_active": false, "kinetic_energy": "Na 66%, O 30%"}, {"frequency_cm-1": 121, "symmetry": "Bg", "relative_intensity": null, "raman_active": true, "kinetic_energy": "O 65%, Na 27%"}, {"frequency_cm-1": 123, "symmetry": "Bu (⊥ b)", "relative_intensity": 1, "raman_active": false, "kinetic_energy": "O 74%, Na 22%"}, {"frequency_cm-1": 145, "symmetry": "Bg", "relative_intensity": null, "raman_active": true, "kinetic_energy": "Na 70%, O 26%"}, {"frequency_cm-1": 149, "symmetry": "Ag", "relative_intensity": null, "raman_active": true, "kinetic_energy": "Na 70%, O 24%"}, {"frequency_cm-1": 161, "symmetry": "Au (∥ b)", "relative_intensity": 6, "raman_active": false, "kinetic_energy": "Na 87%"}, {"frequency_cm-1": 166, "symmetry": "Bu (⊥ b)", "relative_intensity": 0, "raman_active": false, "kinetic_energy": "O 92%"}, {"frequency_cm-1": 173, "symmetry": "Bg", "relative_intensity": null, "raman_active": true, "kinetic_energy": "O 61%, Na 27%"}, {"frequency_cm-1": 188, "symmetry": "Ag", "relative_intensity": null, "raman_active": true, "kinetic_energy": "O 90%"}, {"frequency_cm-1": 199, "symmetry": "Bu (⊥ b)", "relative_intensity": 4, "raman_active": false, "kinetic_energy": "Na 84%"}, {"frequency_cm-1": 203, "symmetry": "Au (∥ b)", "relative_intensity": 0, "raman_active": false, "kinetic_energy": "O 84%"}, {"frequency_cm-1": 213, "symmetry": "Bg", "relative_intensity": null, "raman_active": true, "kinetic_energy": "Na 67%, O 26%"}, {"frequency_cm-1": 221, "symmetry": "Bg", "relative_intensity": null, "raman_active": true, "kinetic_energy": "O 74%, S 23%"}, {"frequency_cm-1": 223, "symmetry": "Bu (⊥ b)", "relative_intensity": 0, "raman_active": false, "kinetic_energy": "O 76%, S 18%"}, {"frequency_cm-1": 240, "symmetry": "Ag", "relative_intensity": null, "raman_active": true, "kinetic_energy": "O 68%, S 29%"}, {"frequency_cm-1": 256, "symmetry": "Au (∥ b)", "relative_intensity": 0, "raman_active": false, "kinetic_energy": "O 83%, S 15%"}, {"frequency_cm-1": 299, "symmetry": "Ag", "relative_intensity": null, "raman_active": true, "kinetic_energy": "O 91%"}, {"frequency_cm-1": 304, "symmetry": "Bu (⊥ b)", "relative_intensity": 0, "raman_active": false, "kinetic_energy": "O 95%"}, {"frequency_cm-1": 308, "symmetry": "Au (∥ b)", "relative_intensity": 0, "raman_active": false, "kinetic_energy": "O 96%"}, {"frequency_cm-1": 316, "symmetry": "Au (∥ b)", "relative_intensity": 0, "raman_active": false, "kinetic_energy": "O 83%, S 16%"}, {"frequency_cm-1": 326, "symmetry": "Bg", "relative_intensity": null, "raman_active": true, "kinetic_energy": "O 72%, S 24%"}, {"frequency_cm-1": 380, "symmetry": "Ag", "relative_intensity": null, "raman_active": true, "kinetic_energy": "O 72%, S 28%"}, {"frequency_cm-1": 393, "symmetry": "Bu (⊥ b)", "relative_intensity": 0, "raman_active": false, "kinetic_energy": "O 99%"}, {"frequency_cm-1": 407, "symmetry": "Bg", "relative_intensity": null, "raman_active": true, "kinetic_energy": "O 89%"}, {"frequency_cm-1": 437, "symmetry": "Bg", "relative_intensity": null, "raman_active": true, "kinetic_energy": "O 90%"}, {"frequency_cm-1": 441, "symmetry": "Au (∥ b)", "relative_intensity": 0, "raman_active": false, "kinetic_energy": "O 94%"}, {"frequency_cm-1": 450, "symmetry": "Ag", "relative_intensity": null, "raman_active": true, "kinetic_energy": "O 98%"}, {"frequency_cm-1": 511, "symmetry": "Bu (⊥ b)", "relative_intensity": 26, "raman_active": false, "kinetic_energy": "O 75%, S 18%"}, {"frequency_cm-1": 533, "symmetry": "Ag", "relative_intensity": null, "raman_active": true, "kinetic_energy": "O 57%, S 22%, B 21%"}, {"frequency_cm-1": 538, "symmetry": "Bg", "relative_intensity": null, "raman_active": true, "kinetic_energy": "O 69%, S 21%"}, {"frequency_cm-1": 541, "symmetry": "Bu (⊥ b)", "relative_intensity": 0, "raman_active": false, "kinetic_energy": "O 56%, S 27%, B 17%"}, {"frequency_cm-1": 545, "symmetry": "Au (∥ b)", "relative_intensity": 7, "raman_active": false, "kinetic_energy": "O 82%, S 15%"}, {"frequency_cm-1": 548, "symmetry": "Bu (⊥ b)", "relative_intensity": 9, "raman_active": false, "kinetic_energy": "O 74%, S 21%"}, {"frequency_cm-1": 567, "symmetry": "Ag", "relative_intensity": null, "raman_active": true, "kinetic_energy": "O 88%"}, {"frequency_cm-1": 577, "symmetry": "Bg", "relative_intensity": null, "raman_active": true, "kinetic_energy": "O 51%, S 41%"}, {"frequency_cm-1": 587, "symmetry": "Au (∥ b)", "relative_intensity": 0, "raman_active": false, "kinetic_energy": "O 82%, S 17%"}, {"frequency_cm-1": 612, "symmetry": "Ag", "relative_intensity": null, "raman_active": true, "kinetic_energy": "O 80%, S 18%"}, {"frequency_cm-1": 619, "symmetry": "Bu (⊥ b)", "relative_intensity": 11, "raman_active": false, "kinetic_energy": "O 73%, S 17%"}, {"frequency_cm-1": 672, "symmetry": "Au (∥ b)", "relative_intensity": 5, "raman_active": false, "kinetic_energy": "O 83%"}, {"frequency_cm-1": 673, "symmetry": "Bg", "relative_intensity": null, "raman_active": true, "kinetic_energy": "O 86%"}, {"frequency_cm-1": 702, "symmetry": "Ag", "relative_intensity": null, "raman_active": true, "kinetic_energy": "O 82%, S 18%"}, {"frequency_cm-1": 723, "symmetry": "Au (∥ b)", "relative_intensity": 2, "raman_active": false, "kinetic_energy": "O 61%, S 37%"}, {"frequency_cm-1": 855, "symmetry": "Au (∥ b)", "relative_intensity": 0, "raman_active": false, "kinetic_energy": "O 47%, B 43%"}, {"frequency_cm-1": 856, "symmetry": "Bg", "relative_intensity": null, "raman_active": true, "kinetic_energy": "B 45%, O 44%"}, {"frequency_cm-1": 862, "symmetry": "Bu (⊥ b)", "relative_intensity": 100, "raman_active": false, "kinetic_energy": "O 75%", "motion": "stretches S–O and B–O"}, {"frequency_cm-1": 879, "symmetry": "Ag", "relative_intensity": null, "raman_active": true, "kinetic_energy": "O 72%, B 22%", "motion": "stretches B–O and S–O"}, {"frequency_cm-1": 911, "symmetry": "Bu (⊥ b)", "relative_intensity": 17, "raman_active": false, "kinetic_energy": "O 60%, B 33%"}, {"frequency_cm-1": 929, "symmetry": "Bg", "relative_intensity": null, "raman_active": true, "kinetic_energy": "O 70%, B 27%", "motion": "stretches B–O"}, {"frequency_cm-1": 947, "symmetry": "Bu (⊥ b)", "relative_intensity": 0, "raman_active": false, "kinetic_energy": "B 59%, S 30%"}, {"frequency_cm-1": 972, "symmetry": "Ag", "relative_intensity": null, "raman_active": true, "kinetic_energy": "B 44%, S 36%, O 21%"}, {"frequency_cm-1": 985, "symmetry": "Bg", "relative_intensity": null, "raman_active": true, "kinetic_energy": "O 46%, B 27%, S 26%", "motion": "stretches S–O"}, {"frequency_cm-1": 1054, "symmetry": "Bg", "relative_intensity": null, "raman_active": true, "kinetic_energy": "O 50%, B 42%", "motion": "stretches B–O"}, {"frequency_cm-1": 1056, "symmetry": "Au (∥ b)", "relative_intensity": 71, "raman_active": false, "kinetic_energy": "O 60%, B 33%", "motion": "stretches B–O"}, {"frequency_cm-1": 1060, "symmetry": "Bu (⊥ b)", "relative_intensity": 10, "raman_active": false, "kinetic_energy": "O 66%, B 25%", "motion": "stretches B–O and S–O"}, {"frequency_cm-1": 1079, "symmetry": "Ag", "relative_intensity": null, "raman_active": true, "kinetic_energy": "O 100%", "motion": "stretches S–O"}, {"frequency_cm-1": 1143, "symmetry": "Au (∥ b)", "relative_intensity": 8, "raman_active": false, "kinetic_energy": "O 75%, S 25%", "motion": "stretches S–O"}, {"frequency_cm-1": 1200, "symmetry": "Au (∥ b)", "relative_intensity": 13, "raman_active": false, "kinetic_energy": "O 67%, S 27%", "motion": "stretches S–O"}, {"frequency_cm-1": 1203, "symmetry": "Bu (⊥ b)", "relative_intensity": 5, "raman_active": false, "kinetic_energy": "O 67%, S 24%", "motion": "stretches S–O"}, {"frequency_cm-1": 1213, "symmetry": "Bg", "relative_intensity": null, "raman_active": true, "kinetic_energy": "O 65%, S 27%", "motion": "stretches S–O"}, {"frequency_cm-1": 1253, "symmetry": "Ag", "relative_intensity": null, "raman_active": true, "kinetic_energy": "O 64%, S 36%", "motion": "stretches S–O"}, {"frequency_cm-1": 1343, "symmetry": "Ag", "relative_intensity": null, "raman_active": true, "kinetic_energy": "O 54%, S 46%", "motion": "stretches S–O"}, {"frequency_cm-1": 1345, "symmetry": "Bg", "relative_intensity": null, "raman_active": true, "kinetic_energy": "O 54%, S 45%", "motion": "stretches S–O"}, {"frequency_cm-1": 1350, "symmetry": "Au (∥ b)", "relative_intensity": 0, "raman_active": false, "kinetic_energy": "O 54%, S 46%", "motion": "stretches S–O"}, {"frequency_cm-1": 1355, "symmetry": "Bu (⊥ b)", "relative_intensity": 52, "raman_active": false, "kinetic_energy": "O 54%, S 45%", "motion": "stretches S–O"}]}, "structure": {"cell": {"a": 5.513, "b": 7.535, "c": 7.77, "beta": 108.78}, "sites": [["Na", "2e", 0, 0.066, 0.25], ["B", "2f", 0.5, 0.5457, 0.25], ["S", "4g", 0.3685, 0.2746, 0.0051], ["O", "4g", 0.1628, 0.1535, 0.9927], ["O", "4g", 0.3224, 0.4422, 0.1038], ["O", "4g", 0.3257, 0.3406, 0.8111], ["O", "4g", 0.3747, 0.2121, 0.4131]], "relaxed_in": "r²SCAN", "starting_structure": "a calculated one from the Materials Project"}, "ground_state": {"method": "r²SCAN", "program": "dft", "energy_above_hull_meV_per_atom": 0, "magnetic_order": "none"}, "notes_on_the_results": {"notes": ["The Born charges, as means over directions and each element's atoms, are 1.23 for Na, 2.56 for B, 3.41 for S and −1.33 for O. A line's dipole needn't follow from the mean Born charges, since their principal values run from 1.79 to 3.34 for B and from −2.90 to −0.67 for O."]}, "run_times": {"this_property": ["r²SCAN DFPT Γ-point phonons, permittivity and Born charges with their ground state (24 atoms, 36 k-points, further k-points of its own for the field's response): 44 s on 16 vCPUs (AMD EPYC)."]}}